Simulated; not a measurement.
{"formula": "Mg6ZnBi", "space_group": "Amm2", "property": "relaxed structure and formation energy", "method": {"name": "r²SCAN", "program": "dft", "known_error": "On alloys and other crystals with few anions or none in our tests, it missed measured formation enthalpies by 0.05 eV per atom and volumes by 1.5% on average. Its competing phases and elements may have used any of our builds. Put on one zero, their energies agreed within 0.13 meV per atom in nine of ten, but about one magnetic run in fifty ended in another state."}, "notes": ["A learned potential took the relaxation's first steps, and DFT finished it. No distortion of lower symmetry was looked for, except any that an order of spins or orbitals brings, so the crystal may be unstable against one.", "The values with spin–orbit coupling rest on a further run, with no atom moved. All the others leave it out.", "The hull is built from a list of measured and predicted phases of these elements, in the same method. Most of those were relaxed by a learned potential and then loosely by DFT, which in a few left the potential's cell as it was.", "Without spin–orbit coupling, which lowers free atoms of Tl, Pb, Bi and Po, the cohesive energy is too high.", "The states at the Fermi level are averaged over about 0.1 eV.", "A label such as Mg1 counts that element's sites, in the structure's order.", "The formation energy is relative to hcp Mg, hcp Zn and rhombohedral Bi.", "The relaxed crystal is itself among the listed phases, one from the Materials Project."], "values": {"formation_energy_eV_per_atom": -0.007, "energy_above_hull_meV_per_atom": 125, "cohesive_energy_eV_per_atom": 1.76, "band_gap_eV": 0.0, "states_at_fermi_level_per_eV_per_atom": 0.4, "unenhanced_sommerfeld_coefficient_mJ_per_K2_per_mol_of_atoms": 0.95, "density_g_per_cm3": 3.91, "volume_Å3_per_atom": 22.3, "magnetic_order": "none", "formation_energy_with_spin_orbit_eV_per_atom": 0.002, "band_gap_with_spin_orbit_eV": 0.0, "states_at_fermi_level_with_spin_orbit_per_eV_per_atom": 0.41, "dimensions_of_bonding": 3, "is_polar": true, "nearest_neighbours_Å": {"Mg–Mg": 3.04, "Mg–Zn": 3.07, "Mg–Bi": 3.14}, "neighbours": {"Mg1": "10 Mg at 3.08 to 3.30 Å and 2 Bi at 3.16 Å [anticuboctahedron]", "Mg2": "10 Mg at 3.07 to 3.30 Å and 2 Zn at 3.08 Å [anticuboctahedron]", "Mg3": "8 Mg at 3.04 to 3.55 Å, 2 Zn at 3.07 Å and 2 Bi at 3.18 Å [anticuboctahedron]", "Mg4": "2 Zn at 3.09 and 3.21 Å, 8 Mg at 3.11 to 3.31 Å and 2 Bi at 3.14 and 3.17 Å [anticuboctahedron]", "Zn": "10 Mg at 3.07 to 3.21 Å and 2 Bi at 3.30 Å [anticuboctahedron]", "Bi": "10 Mg at 3.14 to 3.18 Å and 2 Zn at 3.30 Å [anticuboctahedron]"}, "lowest_mixture_of_other_formulas": [{"formula": "Mg", "share_of_atoms": 0.5}, {"formula": "Mg3Bi2", "space_group": "Ia-3", "share_of_atoms": 0.312, "formation_energy_eV_per_atom": -0.324, "structure_is_from": "the Materials Project"}, {"formula": "MgZn2", "space_group": "P6_3/mmc", "share_of_atoms": 0.188, "formation_energy_eV_per_atom": -0.165, "structure_is_from": "the Materials Project"}], "energy_above_that_mixture_meV_per_atom": 125}, "structure": {"cell": {"a": 5.035, "b": 6.596, "c": 10.745}, "sites": [["Mg", "2a", 0, 0, 0], ["Mg", "2a", 0, 0, 0.4972], ["Mg", "4d", 0, 0.2307, 0.2495], ["Mg", "4e", 0.5, 0.2493, 0.0747], ["Zn", "2b", 0.5, 0, 0.3318], ["Bi", "2b", 0.5, 0, 0.823]], "relaxed_in": "r²SCAN", "before_relaxation": {"source": "a calculated one from the Alexandria database", "space_group": "Amm2", "cell": {"a": 4.948, "b": 6.753, "c": 10.985}, "sites": [["Mg", "2a", 0, 0, 0], ["Mg", "2a", 0, 0, 0.4953], ["Mg", "4d", 0, 0.2247, 0.2453], ["Mg", "4e", 0.5, 0.2499, 0.0709], ["Zn", "2b", 0.5, 0, 0.3334], ["Bi", "2b", 0.5, 0, 0.8192]]}}, "notes_on_the_results": {"notes": ["Another structure of this formula, one from the Materials Project in space group Amm2 too but with its atoms arranged differently, lies 6 meV per atom below the crystal. That structure has a formation energy of −0.013 eV per atom and 22.3 Å³ per atom, and is listed with 8 atoms in its primitive cell. On its own mesh of k-points, that structure's gap is zero in r²SCAN.", "No moments survive from a start with parallel spins."]}, "run_times": {"relaxation_and_ground_state": ["The learned potential PET-MAD, first guess at the structure, which DFT may not use (8 atoms): 15 s on 4 vCPUs (AMD EPYC).", "r²SCAN single point, 4 runs (8 atoms): from 20 s (192 k-points, light settings) to 43 s (512 k-points) on 4 vCPUs (Intel Xeon), summing to 2.1 min.", "r²SCAN relaxation, 2 runs (8 atoms): 8 s (240 k-points, 5 steps) and 22 s (512 k-points, 4 steps) on 16 vCPUs (Intel Xeon).", "r²SCAN single point with band energies (8 atoms, 240 k-points, bands at 211 k-points): 17 s on 16 vCPUs (Intel Xeon).", "r²SCAN single point with density of states (8 atoms, 126 k-points, 1,008-point k-mesh for the density of states): 18 s on 16 vCPUs (Intel Xeon).", "r²SCAN+SOC single point with density of states (8 atoms, 126 k-points, 1,008-point k-mesh for the density of states): 41 s on 16 vCPUs (Intel Xeon).", "Together these used 38 vCPU-minutes."]}}